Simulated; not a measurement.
{"formula": "Sr2Mn2SnO8", "space_group": "C2/m", "property": "electronic permittivity and Born charges", "method": {"name": "HSE06 perturbation theory, with the ions held, on the structure from r²SCAN+U (U = 1.7 eV on Mn), in its magnetic order", "program": "dft", "known_error": "In our tests of HSE06 on 15 magnetic insulators, beside four in which it gave no value or didn't finish, the electronic permittivity was typically 6% from the measured one, and no crystal's mean error was much over 10%, except in two compounds of Eu, whose values were 20 and 51% too high."}, "notes": ["The indices and the reflectance, at normal incidence, hold well below the gap and above the vibrations, and the polarisability is by Clausius and Mossotti's relation. A single permittivity is a mean over directions, and the single index and the reflectance follow from the mean electronic permittivity. The principal indices are listed lowest first, and the birefringence is their spread.", "Tensors have x along a and y in the plane of a and b, and a Born tensor is that of the atom at its site's listed position, with a row for each direction of the field. An element's sites are numbered in the structure's order.", "The structure's stability wasn't tested in HSE06.", "The values leave out spin–orbit coupling.", "The remaining notes are on the crystal's structure and ground state.", "In our tests on oxides, the gap in r²SCAN with a U missed measured ones by 0.5 eV on average, and was about as often too wide as too narrow.", "r²SCAN+U can choose the wrong magnetic order, or give one to a crystal that really has none."], "values": {"electronic_permittivity": 4.23, "refractive_index": 2.06, "principal_refractive_indices": [1.841, 2.088, 2.225], "birefringence": 0.384, "reflectance_below_the_gap": 0.12, "electronic_polarisability_Å3_per_formula_unit": 21.5, "electronic_permittivity_tensor": [[3.4, 0, -0.12], [0, 4.95, 0], [-0.12, 0, 4.34]], "born_charges_e": [{"site": "Sr", "mean": 2.65, "tensor": [[3.29, 0, 0.41], [0, 2.12, 0], [0.67, 0, 2.55]]}, {"site": "Mn", "mean": 3.82, "tensor": [[1.7, 0, 0.06], [0, 5.83, 0], [0.2, 0, 3.93]]}, {"site": "Sn", "mean": 3.95, "tensor": [[2.93, 0, -1.47], [0, 3.89, 0], [-2.29, 0, 5.01]]}, {"site": "O1", "mean": -2.3, "tensor": [[-1.65, 0, 0.11], [0, -3.24, 0], [0.35, 0, -2.01]]}, {"site": "O2", "mean": -1.97, "tensor": [[-1.74, 0, 0.42], [0, -3.27, 0], [0.44, 0, -0.9]]}, {"site": "O3", "mean": -2.09, "tensor": [[-1.53, -0.19, -0.13], [-0.25, -1.7, 0.27], [-0.26, 0.07, -3.03]]}]}, "structure": {"cell": {"a": 11.716, "b": 5.927, "c": 5.321, "beta": 109.77}, "sites": [["Sr", "4i", 0.2775, 0, 0.3213], ["Mn", "4g", 0, 0.2605, 0], ["Sn", "2c", 0, 0, 0.5], ["O", "4i", 0.0936, 0, 0.9122], ["O", "4i", 0.405, 0, 0.0445], ["O", "8j", 0.0973, 0.2323, 0.368]], "relaxed_in": "r²SCAN+U (U = 1.7 eV on Mn)", "starting_structure": "a calculated one from the Open Quantum Materials Database"}, "ground_state": {"method": "r²SCAN+U", "program": "dft", "energy_above_hull_meV_per_atom": 53, "magnetic_order": "antiferromagnetic"}, "run_times": {"this_property": ["HSE06 single point (26 atoms, 15 k-points, spin-polarised): 15 s on 16 vCPUs (AMD EPYC).", "HSE06 DFPT permittivity and Born charges with their ground state (26 atoms, 15 k-points, further k-points of its own for the field's response, spin-polarised): 3.4 min on 32 vCPUs (AMD EPYC).", "Together these used 1.9 vCPU-hours."]}}